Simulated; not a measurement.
{"formula": "Fe4Ni7Ir", "space_group": "P-1", "property": "relaxed structure and formation energy", "method": {"name": "r²SCAN", "program": "dft", "known_error": "On magnetic metals in our tests, it missed measured formation enthalpies by 0.08 eV per atom and volumes by 2% on average. Its competing phases and elements may have used any of our builds. Put on one zero, their energies agreed within 0.13 meV per atom in nine of ten, but about one magnetic run in fifty ended in another state."}, "notes": ["A learned potential took the relaxation's first steps, and DFT finished it. No distortion of lower symmetry was looked for, except any that an order of spins or orbitals brings, so the crystal may be unstable against one.", "The values with spin–orbit coupling rest on a further run, with no atom moved and the spins started along c. All the others leave it out.", "The hull is built from a list of measured and predicted phases of these elements, in the same method. Most of those were relaxed by a learned potential and then loosely by DFT, which in a few left the potential's cell as it was.", "In our tests the cohesive energies of 22 transition metals missed by 0.4 eV per atom on average, and a compound carries its elements' errors in proportion.", "The states at the Fermi level are averaged over about 0.1 eV.", "A label such as Fe1 counts that element's sites, in the structure's order.", "The formation energy is relative to ferromagnetic bcc Fe, ferromagnetic fcc Ni and fcc Ir.", "Our list of phases has no other structure of this formula, so none was compared.", "r²SCAN puts the magnetic metals Cr, Fe and Co too low in energy beside many of their compounds, so one that has been made can seem unstable, most of all where that element is among its competing phases. In our tests, the formation energies of CoSb, Co₂P, Zr₂Co, HfCo₂, FeGe, FeSi and Cr₃Si lay about 0.1 to 0.2 eV per atom above measured ones, but those of Pt's alloys with Cr or Fe (CrPt₃, FePt, FePt₃ and Fe₃Pt) lay about as far below.", "r²SCAN can give a metal moments that are too large, or that the real one lacks, and can choose the wrong order."], "structure": {"cell": {"a": 4.385, "b": 5.051, "c": 6.669, "alpha": 112.35, "beta": 90.57, "gamma": 90.2}, "sites": [["Fe", "2i", 0.1675, 0.5936, 0.6669], ["Fe", "2i", 0.3452, 0.6865, 0.3359], ["Ni", "1a", 0, 0, 0], ["Ni", "2i", 0.1647, 0.0805, 0.6625], ["Ni", "2i", 0.3339, 0.1754, 0.3351], ["Ni", "2i", 0.4941, 0.2445, 0.0025], ["Ir", "1c", 0, 0.5, 0]], "relaxed_in": "r²SCAN", "before_relaxation": {"source": "a calculated one from the Alexandria database", "space_group": "P-1", "cell": {"a": 4.406, "b": 5.076, "c": 6.691, "alpha": 111.87, "beta": 90.68, "gamma": 90.05}, "sites": [["Fe", "2i", 0.1643, 0.5928, 0.6654], ["Fe", "2i", 0.3439, 0.6841, 0.3373], ["Ni", "1a", 0, 0, 0], ["Ni", "2i", 0.1646, 0.0815, 0.6634], ["Ni", "2i", 0.3341, 0.1765, 0.3366], ["Ni", "2i", 0.4974, 0.2474, 0.002], ["Ir", "1c", 0, 0.5, 0]]}}, "values": {"formation_energy_eV_per_atom": -0.062, "energy_above_hull_meV_per_atom": 80, "cohesive_energy_eV_per_atom": 4.92, "band_gap_eV": 0.0, "states_at_fermi_level_per_eV_per_atom": 0.76, "unenhanced_sommerfeld_coefficient_mJ_per_K2_per_mol_of_atoms": 1.79, "density_g_per_cm3": 10.05, "volume_Å3_per_atom": 11.38, "magnetic_order": "ferromagnetic", "kind_of_order_is_decided_in_this_method": true, "net_moment_μB_per_formula_unit": 17.36, "formation_energy_with_spin_orbit_eV_per_atom": -0.062, "band_gap_with_spin_orbit_eV": 0.0, "states_at_fermi_level_with_spin_orbit_per_eV_per_atom": 0.77, "dimensions_of_bonding": 3, "is_polar": false, "nearest_neighbours_Å": {"Fe–Ni": 2.44, "Ni–Ni": 2.46, "Ni–Ir": 2.53}, "neighbours": {"Fe1": "7 Ni at 2.47 to 2.58 Å, 4 Fe at 2.52 to 2.65 Å and 1 Ir at 2.55 Å [cuboctahedron]", "Fe2": "8 Ni at 2.44 to 2.58 Å, 1 Ir at 2.55 Å and 3 Fe (1 at 2.55, 1 at 2.56 and 1 at 2.65 Å) [cuboctahedron]", "Ni1": "8 Ni at 2.49 to 2.55 Å, 2 Fe at 2.50 Å and 2 Ir at 2.53 Å [cuboctahedron]", "Ni2": "5 Fe at 2.44 to 2.58 Å, 6 Ni at 2.46 to 2.56 Å and 1 Ir at 2.55 Å [cuboctahedron]", "Ni3": "6 Fe at 2.46 to 2.58 Å and 6 Ni at 2.48 to 2.56 Å [cuboctahedron]", "Ni4": "7 Ni at 2.46 to 2.59 Å, 3 Fe (1 at 2.51, 1 at 2.52 and 1 at 2.57 Å) and 2 Ir at 2.53 and 2.57 Å [cuboctahedron]", "Ir": "8 Ni (4 at 2.53, 2 at 2.55 and 2 at 2.57 Å) and 4 Fe at 2.55 Å [cuboctahedron]"}, "lowest_mixture_of_other_formulas": [{"formula": "FeNi3", "space_group": "Pm-3m", "share_of_atoms": 0.778, "formation_energy_eV_per_atom": -0.13, "structure_is_from": "the Materials Project"}, {"formula": "FeIr", "space_group": "Pm-3m", "share_of_atoms": 0.111, "formation_energy_eV_per_atom": -0.2, "structure_is_by_analogy": true}, {"formula": "Fe3Ir", "space_group": "P4/mmm", "share_of_atoms": 0.111, "formation_energy_eV_per_atom": -0.164, "structure_is_by_analogy": true}], "energy_above_that_mixture_meV_per_atom": 80}, "run_times": {"relaxation_and_ground_state": ["The learned potential PET-OMat, first guess at the structure, which DFT may not use (12 atoms): 6 s on 4 vCPUs (AMD EPYC).", "r²SCAN single point (12 atoms, 72 k-points, spin-polarised): 26 s on 4 vCPUs (Intel Xeon).", "r²SCAN single point, 43 runs: from 12 s (12 atoms, 350 k-points, light settings) to 1.9 min (24 atoms, 175 k-points, spin-polarised, light settings) on 16 vCPUs, summing to 30 min.", "r²SCAN relaxation, 3 runs (spin-polarised, 6 steps): from 34 s (12 atoms, 288 k-points) to 98 s (24 atoms, 160 k-points) on 16 vCPUs (AMD EPYC), summing to 3.4 min.", "r²SCAN single point with band energies, 3 runs (12 atoms, 672 k-points, bands at 268 k-points, spin-polarised): 41 to 57 s each on 16 vCPUs (AMD EPYC), summing to 2.4 min.", "r²SCAN single point with density of states (12 atoms, 160 k-points, 1,280-point k-mesh for the density of states, spin-polarised): 65 s on 16 vCPUs (Intel Xeon).", "r²SCAN+SOC single point with density of states (12 atoms, 160 k-points, 1,280-point k-mesh for the density of states): 2.6 min on 16 vCPUs (AMD EPYC).", "Together these used 11 vCPU-hours."]}}